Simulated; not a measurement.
{"formula": "Ge2Sb2Se5", "space_group": "P-3m1", "property": "Seebeck coefficient against doping and temperature", "of": {"carriers": "holes"}, "method": {"name": "Boltzmann equation at a constant relaxation time, on HSE06's bands with spin–orbit coupling, as our own script fitted them to its levels and r²SCAN's", "program": "The DFT code and BoltzTraP2 26.3.1", "known_error": "In our tests on 16 doped crystals with gaps under 1 eV in r²SCAN, it missed 66 measured coefficients by 20 μV/K in the median, and nine in ten by under 70. Our checks add no k-points between the lines that a note describes, so a value can occasionally be off by several times what they show, above all where many bands cross near an edge, as in a supercell."}, "notes": ["Each mass is that of one parabolic band with as many holes and the same conductivity or Seebeck coefficient. Those are of the holes alone, and count the undoped crystal's own among them.", "The values without an axis are for grains of all orientations side by side.", "While one sign of carrier conducts, the coefficient depends on how the relaxation time changes with energy, and not on its length. The second set of values has scattering in proportion to the density of states, which in doped crystals missed measurements by more, nearly always falling short, and sometimes had the wrong sign.", "Doping only moves the Fermi level in the static crystal's bands, which is crude at 10²¹ per cm³. Phonon drag and polarons are left out, and whether the crystal can be so doped or so heated isn't calculated."], "caution": "Some of these results are doubtful; see the notes after them.", "structure": {"cell": {"a": 3.997, "c": 16.174}, "sites": [["Ge", "2d", "1/3", "2/3", 0.0998], ["Sb", "2c", 0, 0, 0.3156], ["Se", "1a", 0, 0, 0], ["Se", "2d", "1/3", "2/3", 0.4114], ["Se", "2d", "1/3", "2/3", 0.8027]], "relaxed_in": "r²SCAN+rVV10", "starting_structure": "a calculated one, made by putting other elements into a structure from the Materials Project or the Crystallography Open Database and relaxing it with the learned potential PET-OMat"}, "values": {"net_doping_per_cm3": [1e+18, 1e+19, 1e+20, 1e+21], "seebeck_coefficient_microvolt_per_K": {"300 K": [294, 136, 105, 49], "600 K": [422, 297, 190, 87], "900 K": [130, 369, 254, 114]}, "seebeck_coefficient_with_scattering_by_density_of_states_microvolt_per_K": {"300 K": [229, 67, -13, 2], "600 K": [285, 147, 20, 5], "900 K": [11, 180, 72, 12]}, "seebeck_coefficient_by_axis_microvolt_per_K": {"a": {"300 K": [297, 138, 96, 49], "600 K": [410, 288, 179, 88], "900 K": [90, 353, 246, 117]}, "c": {"300 K": [282, 128, 141, 51], "600 K": [479, 334, 227, 84], "900 K": [322, 425, 277, 107]}}, "conductivity_over_relaxation_time_1e18_per_ohm_m_s": {"300 K": [0.14, 1.3, 10, 75], "600 K": [0.12, 1.1, 9.2, 67], "900 K": [0.41, 0.95, 7.9, 59]}, "conductivity_over_relaxation_time_by_axis_1e18_per_ohm_m_s": {"a": {"300 K": [0.17, 1.6, 12, 78], "600 K": [0.15, 1.3, 11, 71], "900 K": [0.5, 1.1, 8.9, 63]}, "c": {"300 K": [0.077, 0.64, 6.1, 69], "600 K": [0.069, 0.63, 6.4, 59], "900 K": [0.21, 0.63, 5.9, 49]}}, "undoped_seebeck_coefficient_microvolt_per_K": {"300 K": -23, "600 K": 37, "900 K": 42}, "undoped_seebeck_coefficient_with_scattering_by_density_of_states_microvolt_per_K": {"300 K": -23, "600 K": -12, "900 K": -42}, "undoped_seebeck_coefficient_by_axis_microvolt_per_K": {"a": {"300 K": -64, "600 K": -3, "900 K": 2}, "c": {"300 K": 219, "600 K": 287, "900 K": 251}}, "undoped_conductivity_over_relaxation_time_1e18_per_ohm_m_s": {"300 K": 0.00038, "600 K": 0.05, "900 K": 0.4}, "undoped_conductivity_over_relaxation_time_by_axis_1e18_per_ohm_m_s": {"a": {"300 K": 0.00049, "600 K": 0.064, "900 K": 0.5}, "c": {"300 K": 0.00017, "600 K": 0.02, "900 K": 0.19}}, "undoped_carriers_of_each_sign_per_cm3": {"300 K": 1300000000000000.0, "600 K": 2.2e+17, "900 K": 2.3e+18}, "fermi_level_below_the_valence_band_top_eV": {"300 K": [-0.02, 0.07, 0.22, 0.41], "600 K": [-0.11, 0.01, 0.17, 0.39], "900 K": [-0.19, -0.09, 0.11, 0.36]}, "conductivity_mass_in_electron_masses": {"300 K": [0.2, 0.22, 0.28, 0.38], "600 K": [0.25, 0.26, 0.31, 0.42], "900 K": [0.32, 0.33, 0.36, 0.48]}, "seebeck_mass_in_electron_masses": {"300 K": [0.21, 0.25, 0.82, 1.7], "600 K": [0.43, 0.5, 0.95, 1.5], "900 K": [0.82, 0.86, 1.1, 1.4]}, "highest_power_factor_over_relaxation_time_1e10_W_per_m_K2_s": {"300 K": 20, "600 K": 56, "900 K": 83}, "doping_at_that_power_factor_per_cm3": {"300 K": 6e+20, "600 K": 6e+20, "900 K": 6e+20}, "seebeck_coefficient_at_that_power_factor_microvolt_per_K": {"300 K": 64, "600 K": 113, "900 K": 147}, "with_a_coefficient_of_at_least_100_microvolt_per_K": {"highest_power_factor_over_relaxation_time_1e10_W_per_m_K2_s": {"300 K": 13}, "doping_at_that_power_factor_per_cm3": {"300 K": 1e+20}, "seebeck_coefficient_at_that_power_factor_microvolt_per_K": {"300 K": 100}}, "gap_of_these_bands_eV": 0.38}, "ground_state": {"method": "r²SCAN+rVV10", "program": "dft", "energy_above_hull_meV_per_atom": 41, "magnetic_order": "none"}, "notes_on_the_results": {"notes": ["The bands are r²SCAN's, corrected by a fit to HSE06's own levels at 35 k-points. Near the edges the fit misses a point that is left out of it by about 2 meV, on average.", "The bands have a gap of 0.38 eV, against a gap of 0.26 eV in r²SCAN with spin–orbit coupling. HSE06 was made self-consistent on a thin k-mesh, which can widen a narrow gap by about 0.05 eV.", "The sums count the calculated bands' states within 1.2 eV of the band edges, with BoltzTraP2's limit on the Fermi function's argument (fd._FD_XMAX) set to 60. For the second set, our script finds the mean squared velocity at each energy in bins of 0.005 meV, on up to eight randomly shifted k-meshes.", "BoltzTraP2 interpolated the bands from 1,640 k-points that symmetry leaves distinct, and misses further points near the edges by about 1 meV. The crystal's lattice planes lie up to 16.2 Å apart, so each k-point near a band edge was put on a line of 16 across the zone, at right angles to those planes. As a check, the sums were repeated with lines of half as many, and with a Fourier series that is smoother from one line to the next, each time with other random shifts. That changes the given tables of Seebeck coefficients and conductivities by 3% or less, with a coefficient's size taken as at least 86 μV/K and at most 500.", "The undoped crystal's own electrons and holes change the coefficient by 10 μV/K or more up to 10¹⁸ per cm³ at 600 K and up to 10¹⁹ at 900 K, and the second set's often at heavier doping and lower temperature too. Those values hang on the gap, and on giving electrons and holes the same relaxation time.", "The undoped values hang on the gap, and the coefficient above all on the assumption that electrons and holes have the same relaxation time. At 600 and 900 K the two sets disagree even in its sign, so the bands alone don't settle it. At 300 K they hold only for a perfect crystal, since a real one's defects can outnumber so few carriers.", "The highest power factor is sought among the dopings of 10¹⁷ to 10²¹ per cm³ that give the coefficient the carriers' own sign, and leave the Fermi level within 0.5 eV of the gap. At 300 K its coefficient is under 100 μV/K in size, so the carriers' own conduction of heat would leave a poor thermoelectric.", "The remaining notes are on the crystal's structure and ground state.", "In r²SCAN+rVV10, a gap as narrow as this crystal's is often half the real one, or less."]}, "run_times": {"this_property": ["r²SCAN single point, 2 runs (9 atoms): 6 s (72 k-points) and 9 s (225 k-points) on 4 vCPUs (AMD EPYC).", "r²SCAN single point with band energies, 3 runs (9 atoms, 144 k-points): from 8 s (bands at 4 k-points) to 16 s (bands at 95 k-points) on 4 vCPUs (AMD EPYC), summing to 35 s.", "r²SCAN+SOC single point with band energies, 21 runs (9 atoms, 144 k-points): from 7 s (bands at 5 k-points) to 89 s (bands at 104 k-points) on 16 vCPUs, summing to 15 min.", "Gaussian-process model of a hybrid's correction to the bands, 3 runs: 1 s each on 4 vCPUs (AMD EPYC), summing to 3 s.", "HSE06+SOC single point with band energies, 3 runs (9 atoms, 25 k-points, light settings): from 94 s to 2.7 min (both of those: bands at 9 k-points) on 16 vCPUs, summing to 6.2 min.", "BoltzTraP2, band interpolation and Boltzmann transport, 3 runs (9 atoms, 9 bands): from 54 s (828 irreducible k-points) to 75 s (1,640 irreducible k-points) on 4 vCPUs (AMD EPYC), summing to 3.2 min.", "Together these used 5.8 vCPU-hours."]}}